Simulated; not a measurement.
{"property": "binding energies and charge levels of a defect pair", "host": "zinc-blende GaAs", "formula": "GaAs", "space_group": "F-43m", "defect": "N on a site of As next to a vacancy of Ga", "symbol": "N_As–v_Ga", "method": "The defects' values and the gaps are calculated by DFT, and not measured. The main ones are the hybrid HSE06's, with r²SCAN's beside them where those were obtained. The program is the DFT code (and for some runs version 0.2.0), a plane-wave PAW code, at 420 eV, with one mean-value k-point in each supercell. In every functional the cell is held at r²SCAN's lattice, and the host's sites and the distances between them are r²SCAN's. At each charge r²SCAN relaxed many starts in the small cell (sites, bonds made or broken, spins and random moves), and the best of those in the main cell. HSE06 then relaxed the best few at the charges that might be stable, with further starts where a carrier might settle on one atom. In the main cell the lowest states' energies add r²SCAN's change from that k-point to a 2×2×2 mesh. Charged cells have Kumagai and Oba's correction (Phys. Rev. B 89, 195205), by our own code, with the static permittivity. Band edges are the perfect crystal's in the same functional, a hybrid's from a coarse mesh plus r²SCAN's change to a fine one, and they aren't shifted to the measured gap. As a check of the size, r²SCAN's lowest structures were relaxed again in the large cell. There is no spin–orbit coupling, dispersion term or vibrational energy. Each run's spin is collinear and fixed. Open shells with no net spin were tried only on dangling bonds in a covalent crystal, or where some moments had turned over by themselves. Holes on separate anions were mostly tried only with parallel spins, so their net spin is undecided.", "known_error": "Against 60 measured levels of pairs, most of them in Si and none a deep one in an oxide, this method's HSE06 missed by 0.09 eV on average and by at most 0.42, so close levels or spins may be in the wrong order, and 14 of the 60 came out metastable or at or beyond a band's edge. Against 18 measured binding energies HSE06 missed by 0.21 eV on average and by at most 0.74, nearly always binding too strongly. Other functionals' values weren't checked against measurements. Levels in wide-gap oxides and nitrides are probably less sure, since they move with the share of exact exchange. The large cell moved about 95% of r²SCAN's levels and bindings by 0.09 eV or less, though it tends to move a layered host's further. Searching 61 defects again, with three times the random moves, found a lower state in HSE06 for 5 of them, by 0.2 to 0.5 eV, and at 7 of 183 stable charges.", "definitions": "The two parts are nearest neighbours of their kinds of site, and an interstitial lies beside its partner or on an atom beside it. A binding energy is the separate parts' energy less the pair's, so it's positive where they attract. At a fixed charge the parts share it in the cheapest way that their counted states allow, which may leave a hole (h⁺) or an electron (e⁻) to the crystal. At a given Fermi level each has its own stable charge, and electrons come and go at that level. A neutral defect is the lowest of its neutral state and its charged ones with their carriers given to the crystal, at the band's edge or self-trapped. Each charge has the lowest sites, shape and spin that were found for it, so a level may join states on unlike sites. Levels are thermodynamic. Stable charges, structures and unlabelled values are HSE06's. A level at or just beyond an edge is of a localised state, and may lie inside the real gap, above all where HSE06's is too narrow. Another functional's values are for the same charges, from its own valence band, and may lie outside its own gap. They're left out where no such state was obtained in it, or its lowest isn't counted. A state isn't counted if a carrier has over 30% of its weight spread on the far half of the atoms, so shallow, hydrogen-like levels are missing, and such a donor or acceptor shows as charged across the gap. Nor is one in which the host breaks down at an extreme charge, by joining its anions with more holes than the parts bring or by further atoms leaving their sites, though most that have a milder charge's shape do count, as do most pairs with v_O at +2. Such states weren't searched in full. A state's energy is its cell's less the perfect cell's, with its electrons exchanged at the valence band's top and no reservoir for its atoms. Its nearest atoms are in Å from its middle. An atom's moment is the spin in its share of the cell, which can be a neighbour's dangling bond's. A small v is a vacancy.", "notes_with_values_in_HSE06_unless_they_name_another_method": ["Some of these results are doubtful; see the notes after them."], "band_gap_eV": {"HSE06": 1.35, "r2SCAN": 0.96}, "binding_energies": {"at_fixed_charge": [{"reaction": "N_As(0) + v_Ga(-1) → N_As–v_Ga(-1)", "binding_eV": {"HSE06": 0.44, "r2SCAN": 0.37, "r2SCAN_in_the_large_cell": 0.4}}, {"reaction": "N_As(0) + v_Ga(-2) → N_As–v_Ga(-2)", "binding_eV": {"HSE06": 0.45, "r2SCAN": 0.45, "r2SCAN_in_the_large_cell": 0.44}}, {"reaction": "N_As(0) + v_Ga(-3) → N_As–v_Ga(-3)", "binding_eV": {"HSE06": 0.5, "r2SCAN": 0.48, "r2SCAN_in_the_large_cell": 0.48}}], "by_fermi_level_in_HSE06": [{"fermi_level": "the valence band's top", "reaction": "N_As(0) + v_Ga(0) + e⁻ → N_As–v_Ga(-1)", "binding_eV": {"HSE06": 0.17}}, {"fermi_level": "mid-gap", "reaction": "N_As(0) + v_Ga(-2) + e⁻ → N_As–v_Ga(-3)", "binding_eV": {"HSE06": 0.48}}, {"fermi_level": "the conduction band's bottom", "reaction": "N_As(0) + v_Ga(-3) → N_As–v_Ga(-3)", "binding_eV": {"HSE06": 0.5}}], "between_neutral_defects_in_HSE06": {"binding_eV": {"HSE06": 0.17}, "with_their_carriers_in_the_crystal": ["N_As–v_Ga(-1)"]}, "further_apart_in_r2SCAN": {"charge": -3, "about": "Some pairings beyond nearest neighbours, on the nearest pair's kinds of site, each relaxed once at its spin, with no search. A negative energy means that it's bound more strongly.", "pairings": [{"sites_apart_Å": 4.7, "energy_above_the_nearest_pair_eV": {"r2SCAN": 0.54}}]}}, "stable_charges_in_HSE06": [-1, -2, -3], "charge_transition_levels": [{"transition": "(-1/-2)", "above_valence_band_eV": {"HSE06": 0.45, "r2SCAN": 0.27, "r2SCAN_in_the_large_cell": 0.29}, "below_conduction_band_in_HSE06_eV": 0.9}, {"transition": "(-2/-3)", "above_valence_band_eV": {"HSE06": 0.65, "r2SCAN": 0.51, "r2SCAN_in_the_large_cell": 0.51}, "below_conduction_band_in_HSE06_eV": 0.7}], "parts_alone": {"N_As": {"stable_charges_in_HSE06": [0], "charge_transition_levels": []}, "v_Ga": {"stable_charges_in_HSE06": [0, -1, -2, -3], "charge_transition_levels": [{"transition": "(0/-1)", "above_valence_band_eV": {"HSE06": 0.27}, "below_conduction_band_in_HSE06_eV": 1.08}, {"transition": "(-1/-2)", "above_valence_band_eV": {"HSE06": 0.46, "r2SCAN": 0.35, "r2SCAN_in_the_large_cell": 0.33}, "below_conduction_band_in_HSE06_eV": 0.89}, {"transition": "(-2/-3)", "above_valence_band_eV": {"HSE06": 0.69, "r2SCAN": 0.54, "r2SCAN_in_the_large_cell": 0.55}, "below_conduction_band_in_HSE06_eV": 0.66}]}}, "states": [{"method": "HSE06, with r²SCAN's change to the finer mesh in its energy", "charge": -1, "stable_for_fermi_levels_eV": [0.0, 0.45], "net_spin_μB": 2, "structure": "One N lies 0.47 Å from a 4-fold site of As, with 3 Ga at 1.91 Å. A 4-fold site of Ga is empty, 2.92 Å from the N. Its largest moments, in μB, are 0.46 on As, 0.45 on As and 0.29 on As.", "energy_eV": {"HSE06": 8262.322}, "of_which_Kumagai_Oba_correction_eV": 0.195, "nearest_atoms": ["N 0.84 -0.84 -0.84", "Ga 1.80 -1.80 0.50", "Ga 1.80 0.50 -1.80", "Ga -0.50 -1.80 -1.80", "As -2.12 2.12 -0.34", "As 0.44 2.22 2.20", "As -2.23 -0.44 2.20"], "next_state_found": {"method": "HSE06, with r²SCAN's change to the finer mesh in its energy", "higher_by_eV": {"HSE06": 0.06}, "net_spin_μB": 0, "structure": "One N lies 0.45 Å from a 4-fold site of As, with 3 Ga at 1.90 to 1.91 Å. A 4-fold site of Ga is empty, 2.91 Å from the N. Its largest moments, in μB, are 0.56 on As and -0.55 on As. With opposed moments it may be a broken-symmetry stand-in, in which case the true spin state and the gaps to other spins may differ."}}, {"method": "HSE06, with r²SCAN's change to the finer mesh in its energy", "charge": -2, "stable_for_fermi_levels_eV": [0.45, 0.65], "net_spin_μB": 1, "structure": "One N lies 0.47 Å from a 4-fold site of As, with 3 Ga at 1.91 Å. A 4-fold site of Ga is empty, 2.93 Å from the N. Its largest moments, in μB, are 0.32 on As and 0.23 on As.", "energy_eV": {"HSE06": 8262.772}, "of_which_Kumagai_Oba_correction_eV": 0.552, "nearest_atoms": ["N 0.85 -0.84 -0.85", "Ga 1.79 -1.79 0.52", "Ga -0.52 -1.78 -1.80", "Ga 1.78 0.51 -1.80", "As -2.08 2.09 -0.37", "As -2.09 -0.38 2.19", "As 0.39 2.12 2.20"]}, {"method": "HSE06, with r²SCAN's change to the finer mesh in its energy", "charge": -3, "stable_for_fermi_levels_eV": [0.65, 1.35], "net_spin_μB": 0, "structure": "One N lies 0.48 Å from a 4-fold site of As, with 3 Ga at 1.91 Å. A 4-fold site of Ga is empty, 2.93 Å from the N.", "energy_eV": {"HSE06": 8263.423}, "of_which_Kumagai_Oba_correction_eV": 1.061, "nearest_atoms": ["N 0.85 -0.85 -0.85", "Ga 1.78 0.53 -1.78", "Ga -0.53 -1.78 -1.78", "Ga 1.78 -1.78 0.53", "As -2.09 2.09 -0.37", "As 0.38 2.10 2.09", "As -2.10 -0.38 2.09"]}], "search": {"charges_tried": [-5, -4, -3, -2, -1, 0, 1, 2, 3], "r2SCAN_relaxations_in_the_small_cell": 418, "r2SCAN_relaxations_in_the_main_cell": 71, "HSE06_relaxations": 6}, "host_crystal": {"lattice": "relaxed in r²SCAN", "primitive_cell_Å": ["2.8335 -2.8335 0.0000", "-2.8335 0.0000 -2.8333", "2.8335 2.8335 0.0000"], "atoms_Å": ["Ga 0.0000 0.0000 0.0000", "As 1.4167 -1.4167 -1.4167"], "static_permittivity_in_r2SCAN_xx_yy_zz": [13.6, 13.6, 13.6], "supercells": {"small": {"atoms": 64, "nearest_image_Å": 11.3}, "main": {"atoms": 216, "nearest_image_Å": 17.0, "matrix": [[3, 6, 3], [3, 0, 3], [3, 0, -3]], "k_point": [0.23, -0.23, -0.25]}, "large": {"atoms": 440, "nearest_image_Å": 23.7}}}, "notes_on_the_results": {"notes_with_values_in_HSE06_unless_they_name_another_method": ["N_As–v_Ga(-1) has another spin within 0.1 eV, so its spin is undecided.", "For N_As–v_Ga(0), 1 of 1 relaxations in HSE06 gave no result, so a lower state may be missing.", "v_Ga(0) has another spin within 0.1 eV, so its spin is undecided.", "In r²SCAN, at some Fermi levels, the atoms of v_Ga are lower as another defect of charge +1, which isn't counted. There: One As lies on a 4-fold site of Ga, with 3 As at 2.49 Å. A 4-fold site of As is empty, 2.30 Å from the As."]}, "run_times": ["search of many r²SCAN relaxations, four at a time, in the small cell, 13 runs (63 to 64 atoms): 561 to 3,455 s each on 16 vCPUs (AMD EPYC).", "r²SCAN relaxation, in the main cell: 72 s on 32 vCPUs (AMD EPYC).", "r²SCAN relaxation, in the main cell, 72 runs: 7 to 21 s each on one H100.", "HSE06 band edges, in the primitive cell (2 atoms): 15 s on 32 vCPUs (AMD EPYC).", "r²SCAN band edges, in the primitive cell, 2 runs (2 atoms): 6 to 25 s each on 32 vCPUs (AMD EPYC).", "HSE06 relaxation, in the main cell, 6 runs: 16 to 64 s each on one H100.", "r²SCAN single point, in the main cell on 2×2×2 k-points: 273 s on 32 vCPUs (AMD EPYC).", "r²SCAN single point, in the main cell on 2×2×2 k-points, 13 runs: 11 to 21 s each on one H100.", "HSE06 relaxation, in the main cell, which ended unfinished: 1,015 s on 16 vCPUs (AMD EPYC).", "HSE06 run in the DFT code that was repeated with more memory, which ended unfinished: 1,264 s on 60 vCPUs (Intel Xeon).", "r²SCAN single point, in the main cell, 5 runs: 5 to 9 s each on one H100.", "r²SCAN relaxation, in the large cell, 5 runs: 14 to 47 s each on one H100."]}